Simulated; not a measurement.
{"formula": "Li2FeSiO4", "space_group": "P2_1/c", "property": "relaxed structure and formation energy", "method": {"name": "r²SCAN+U (U = 2.5 eV on Fe)", "program": "dft", "known_error": "On oxides and halides with a U in our tests, it missed measured formation enthalpies by 0.03 eV per atom and volumes by 1% on average. Its competing phases and elements may have used any of our builds. Put on one zero, their energies agreed within 0.13 meV per atom in nine of ten, but about one magnetic run in fifty ended in another state."}, "notes": ["A learned potential took the relaxation's first steps, and DFT finished it. No distortion of lower symmetry was looked for, except any that an order of spins or orbitals brings, so the crystal may be unstable against one.", "The hull is built from a list of measured and predicted phases of these elements, in the same method. Most of those were relaxed by a learned potential and then loosely by DFT, which in a few left the potential's cell as it was.", "The energies of the metals with a U, and of O₂, F₂ and Cl₂, each have a shift that is fitted to measured formation enthalpies.", "A label such as Li1 counts that element's sites, in the structure's order.", "The formation energy is relative to bcc Li, Fe's fitted energy, diamond Si and O₂'s fitted energy.", "Its gap is called direct or indirect in the zone of the magnetic cell, which is twice as large as the crystal's primitive cell and folds its bands.", "In our tests on oxides, the gap in r²SCAN with a U missed measured ones by 0.5 eV on average, and was about as often too wide as too narrow.", "r²SCAN+U can choose the wrong magnetic order, or give one to a crystal that really has none."], "caution": "Some of these results are doubtful; see the notes after them.", "values": {"formation_energy_eV_per_atom": -2.49, "energy_above_hull_meV_per_atom": 0, "band_gap_eV": 3.0, "gap_is_direct": false, "least_direct_gap_eV": 3.02, "density_g_per_cm3": 3.22, "volume_Å3_per_atom": 10.43, "magnetic_order": "antiferromagnetic", "kind_of_order_is_decided_in_this_method": true, "net_moment_μB_per_formula_unit": 0.0, "dimensions_of_bonding": 3, "is_polar": false, "nearest_neighbours_Å": {"Si–O": 1.64, "Li–O": 1.91, "Fe–O": 1.98}, "neighbours": {"Li1 and Li2": "4 O at 1.91 to 2.01 Å [LiO₄ tetrahedron, angles 94 to 119°]", "Fe": "4 O at 1.98 to 2.09 Å [FeO₄, with angles of 91 to 134°]", "Si": "4 O at 1.64 Å [SiO₄ tetrahedron]", "O1, O2, O3 and O4": "1 Si at 1.64 Å, 2 Li at 1.91 to 2.01 Å and 1 Fe at 1.98 to 2.09 Å"}, "shortest_distances_of_other_pairs_Å": {"Li–Li": 2.64, "Li–Fe": 2.75, "Li–Si": 3.01, "Fe–Si": 3.05}, "lowest_mixture_of_other_formulas": [{"formula": "Li4FeSi2O7", "space_group": "Cc", "share_of_atoms": 0.875, "formation_energy_eV_per_atom": -2.613, "structure_is_from": "the Materials Project"}, {"formula": "Fe3O4", "space_group": "Imma", "share_of_atoms": 0.109, "formation_energy_eV_per_atom": -1.65, "structure_is_from": "the Materials Project"}, {"formula": "Fe", "share_of_atoms": 0.016}], "energy_above_that_mixture_meV_per_atom": -23}, "measured": ["Measured on Li2FeSiO4 (Pmn21): volume 10.44 Å³/atom (diffraction)."], "structure": {"cell": {"a": 8.213, "b": 5.013, "c": 10.598, "beta": 130.09}, "sites": [["Li", "4e", 0.0016, 0.1921, 0.0863], ["Li", "4e", 0.4949, 0.2083, 0.3286], ["Fe", "4e", 0.2497, 0.2001, 0.4608], ["Si", "4e", 0.2493, 0.6914, 0.2913], ["O", "4e", 0.0333, 0.7016, 0.6132], ["O", "4e", 0.2481, 0.7154, 0.9388], ["O", "4e", 0.252, 0.1346, 0.7857], ["O", "4e", 0.4582, 0.6897, 0.8222]], "relaxed_in": "r²SCAN+U (U = 2.5 eV on Fe)", "before_relaxation": {"source": "a calculated one from the Materials Project", "space_group": "P2_1/c", "cell": {"a": 8.325, "b": 5.105, "c": 10.811, "beta": 130.34}, "sites": [["Li", "4e", 0.0013, 0.1926, 0.0861], ["Li", "4e", 0.4953, 0.2091, 0.3287], ["Fe", "4e", 0.2499, 0.1977, 0.4572], ["Si", "4e", 0.2491, 0.6925, 0.2906], ["O", "4e", 0.0327, 0.7015, 0.613], ["O", "4e", 0.2481, 0.7128, 0.9366], ["O", "4e", 0.2519, 0.1311, 0.7855], ["O", "4e", 0.4584, 0.6896, 0.8223]]}}, "notes_on_the_results": {"notes": ["Through its 4 O, Li1 shares an edge with 1 Li, and corners with 2 Li (Li–O–Li 107 to 111°), 4 Fe and 4 Si. Through its 4 O, Li2 shares an edge with 1 Fe, and corners with 4 Li (Li–O–Li 101 to 111°), 2 Fe and 4 Si. Through its 4 O, Fe shares an edge with 1 Li, and corners with 6 Li and 4 Si. Through its 4 O, Si shares corners with 8 Li and 4 Fe.", "Another structure of this formula, a measured one (COD 7021867) in space group Pmn2_1, lies 1 meV per atom below the crystal, which counts as a tie, and its volume is about 2% smaller.", "The lowest calculated mixture of competing phases rests on the fitted energy of Fe, with which that metal's compounds are usually off by 0.1 eV for each of its atoms, and seldom by over 0.3. Alloys and other metal-rich compounds of Fe are left out in r²SCAN+U, and one of them might lower the mixture.", "Occupations of the d shells' natural orbitals, out of 1 for each spin, with U = 2.5 eV on Fe: Fe, majority 1.00 × 2, 0.99 × 3 and minority 0.99, 0.12, 0.07, 0.06, 0.05.", "The electrons with a U may settle in several states, and this is the lowest that a search found in this cell."]}, "run_times": {"relaxation_and_ground_state": ["The learned potential PET-OMat, first guess at the structure, which DFT may not use (32 atoms): 10 s on 4 vCPUs (Intel Xeon).", "r²SCAN+U single point, 5 runs (spin-polarised): from 22 s (32 atoms, 32 k-points) to 76 s (32 atoms, 128 k-points) on 4 vCPUs (Intel Xeon), summing to 3.5 min.", "r²SCAN+U single point, 3 runs (spin-polarised): from 8 s (64 atoms, 9 k-points, light settings) to 53 s (64 atoms, 64 k-points) on 16 vCPUs (AMD EPYC), summing to 82 s.", "r²SCAN+U search for the lowest filling of the orbitals, 2 runs (spin-polarised, light settings): 1.9 min (64 atoms, 6 k-points) and 3.2 min (32 atoms, 12 k-points) on 4 vCPUs (Intel Xeon).", "r²SCAN+U relaxation (32 atoms, 32 k-points, spin-polarised, 6 steps): 44 s on 16 vCPUs (Intel Xeon).", "r²SCAN+U single point (32 atoms, 32 k-points, light settings): 15 s on 4 vCPUs (AMD EPYC).", "r²SCAN+U single point, 15 runs (spin-polarised, light settings): from 10 s (32 atoms, 36 k-points) to 20 s (64 atoms, 18 k-points) on 16 vCPUs (AMD EPYC), summing to 3.6 min.", "r²SCAN+U single point with band energies (64 atoms, 64 k-points, bands at 68 k-points, spin-polarised): 6 s on one H100 GPU.", "r²SCAN+U single point with band energies (64 atoms, 64 k-points, bands at 29 k-points, spin-polarised): 2.0 min on 16 vCPUs (AMD EPYC).", "Together these used 2.6 vCPU-hours and 6 s of an H100."]}}